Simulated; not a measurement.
{"formula": "La16Ni8O33", "space_group": "I-4", "property": "magnetic moments under pressure", "method": {"name": "r²SCAN+U (U = 2.4 eV on Ni), from cells of slightly less and more volume with the shape and atoms relaxed, at 0 K", "program": "dft", "known_error": "In our tests of r²SCAN on three strongly magnetic metals, the net moment's fall with pressure was within 12% of the measured one in two of them, but three times too small in YFe₂, and in 29 crystals whose d ln m/d ln V was 1 or more, another meta-GGA found no magnetic order in half, and typically differed by a factor of two in the rest."}, "notes": ["The remaining notes are on the crystal's structure and ground state.", "r²SCAN+U can choose the wrong magnetic order, or give one to a crystal that really has none."], "caution": "The crystal's structure or ground state is in some doubt; see the notes after the results.", "structure": {"cell": {"a": 7.789, "c": 25.208}, "sites": [["La", "8g", 0.0022, 0.2552, 0.4446], ["La", "8g", 0.0096, 0.2442, 0.3057], ["La", "8g", 0.0066, 0.2509, 0.8067], ["La", "8g", 0.0139, 0.7554, 0.947], ["Ni", "8g", 0.0007, 0.747, 0.1255], ["Ni", "8g", 0.0018, 0.2507, 0.6236], ["O", "2a", 0, 0, 0], ["O", "4e", 0, 0, 0.1206], ["O", "4e", 0, 0, 0.3719], ["O", "4f", 0, 0.5, 0.1373], ["O", "4f", 0, 0.5, 0.6261], ["O", "8g", 0.0201, 0.3071, 0.0412], ["O", "8g", 0.0345, 0.2452, 0.538], ["O", "8g", 0.0306, 0.7467, 0.7135], ["O", "8g", 0.0313, 0.7651, 0.214], ["O", "8g", 0.2453, 0.2516, 0.8818], ["O", "8g", 0.2496, 0.25, 0.1328]], "relaxed_in": "r²SCAN+U (U = 2.4 eV on Ni)", "starting_structure": "a calculated one from the Materials Project"}, "values": {"log_moment_slope_with_log_volume": 0.11, "hydrostatic_bulk_modulus_GPa": 130}, "ground_state": {"method": "r²SCAN+U", "program": "dft", "energy_above_hull_meV_per_atom": 15, "magnetic_order": "ferromagnetic", "kind_of_order_is_decided_in_this_method": false}, "notes_on_the_results": {"notes": ["With 2% less and more volume (steps of 0.02 in ln V), and the shape and atoms relaxed, in the same magnetic order, the pressure changes by +2.71 and −2.48 GPa, which is a bulk modulus of 130 GPa. Each 1% of volume changes a by 0.41% and c by 0.17%.", "The integral of the spin density's size, which is 0.26 μB per atom, changes by −0.20% when squeezed and by +0.25% when stretched, so d ln m/d ln V is 0.11. The net moment doesn't change.", "The remaining notes are on the crystal's structure and ground state.", "The magnetic order is undecided, since the lowest states are too close to rank with confidence.", "The ground state's Fermi level lies about 1.2 eV below a gap of about 1.0 eV, with 2 holes between them for every 57 atoms.", "The crystal comes out as a metal with its U, which suits insulators: a U favours moments, and an order of charges or orbitals that would open a gap can be missed."]}, "run_times": {"this_property": ["r²SCAN+U relaxation in a fixed cell, 5 runs (57 atoms, 147 k-points, spin-polarised): from 5.5 min (3 steps) to 15 min (6 steps) on 16 vCPUs (AMD EPYC), summing to 48 min."]}}